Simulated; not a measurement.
{"formula": "BaLaAgSe2S", "space_group": "Cmcm", "property": "point defect", "of": {"defect": "Se vacancy"}, "method": {"name": "r²SCAN+rVV10 supercell at one k-point, searched from several starting structures in PBEsol, corrected for its size, and set against HSE06's band edges", "program": "VASP 6.6.1, with our DFT code for the band edges and the permittivity, and pydefect 0.10.1 for the correction", "known_error": "Seven anion vacancies' levels were 0.6 eV from measured ones on average; formation energies were 0.5 eV off for Schottky and Frenkel pairs, nearly all in halides, and a like calculation of neutral oxygen vacancies was 0.8 eV off."}, "notes": ["Charges from +2 to 0 were calculated, in a supercell of 48 atoms whose images lie 9.6 Å apart. There, at one mean-value k-point, away from Γ, VASP relaxed six defect structures with PBEsol, and then, with r²SCAN+rVV10, the best at each charge that the defect held. A relaxation stops, often at its first step in the second functional, once it is predicted to gain under 4 meV more in the first or 8 meV in the second, and that gain is counted. One that runs out of steps may have up to 50 meV left. The size correction (after Kumagai and Oba) uses a static permittivity of 12.4 to 15.5 by axis.", "The remaining notes are on the crystal's structure and ground state.", "r²SCAN+rVV10 puts Cu's and Ag's filled d levels too high, so such a compound's gap is typically 0.6 to 1.1 eV too narrow, and can close."], "caution": "Some of these results are doubtful; see the notes after them.", "structure": {"cell": {"a": 4.343, "b": 14.02, "c": 10.804}, "sites": [["Ag", "4c", 0, 0.4732, 0.25], ["Ba", "4c", 0, 0.7399, 0.25], ["La", "4a", 0, 0, 0], ["Se", "8f", 0, 0.3567, 0.0588], ["S", "4c", 0, 0.0755, 0.25]], "relaxed_in": "r²SCAN+rVV10", "starting_structure": "a calculated one from the Open Quantum Materials Database"}, "values": {"host_band_gap_eV": 2.31, "stable_charges": [2, 1, 0], "further_charges_may_be_stable": true, "transition_levels": [{"charges": "+2/+1", "above_valence_band_eV": 1.05, "below_conduction_band_eV": 1.26}, {"charges": "+1/0", "above_valence_band_eV": 1.45, "below_conduction_band_eV": 0.86}], "formation_energy_with_fermi_level_at_valence_band_top_eV": {"+2": 0.32, "+1": 1.36, "0": 2.81}, "formation_energy_with_fermi_level_in_mid_gap_eV": 2.52, "growth_for_these_energies": {"favours_the_defect": "most", "chemical_potentials_from_elements_at_0_K_eV": {"Se": -0.88}, "in_equilibrium_with": ["elemental Ag", "solid BaLaAgSe₃ (structure by analogy)", "solid BaSe from the Materials Project", "solid La₂S₃ from the Materials Project"]}, "opposite_growth": {"chemical_potentials_from_elements_at_0_K_eV": {"Se": -0.08}, "in_equilibrium_with": ["solid Ag₂Se from the Materials Project", "solid BaSe₃ from the Materials Project", "solid LaSeS from the Materials Project"], "adds_to_formation_energy_eV": 0.8}, "unpaired_electrons": {"+2": 0, "+1": 1, "0": 0}, "capture_of_a_carrier": {"charge_before": 2, "captures": "electron", "zero_phonon_line_eV": 1.26, "relaxation_energy_eV": 0.62, "mean_phonon_energy_meV": 13, "huang_rhys_factor": 46.2, "classical_barrier_to_nonradiative_capture_eV": 0.16, "emission_peak_if_radiative_eV": 0.64, "emission_width_at_300_K_eV": 0.43}}, "ground_state": {"method": "r²SCAN+rVV10", "program": "our DFT code", "energy_above_hull_meV_per_atom": 0, "magnetic_order": "none"}, "notes_on_the_results": {"notes": ["Aligned by the mean electrostatic potential, HSE06's valence-band top lies 0.33 eV below r²SCAN+rVV10's, and its conduction-band bottom 0.12 eV above r²SCAN+rVV10's, whose gap is 1.86 eV with the supercell's settings. Unless it is said below, a deep level stays put while those edges move, so its depth changes by that edge's shift.", "At a charge of +2, its nearest Ag (at first 2.63 Å away) moves about 0.3 Å outwards, and its 2 nearest La (at first 3.03 Å away) move about 0.25 Å outwards. At a charge of +1, with one unpaired electron and 59% of the atoms' spin on one Ag and two La, its nearest Ag (at first 2.63 Å away) moves about 0.3 Å inwards, and its 2 nearest La (at first 3.03 Å away) move about 0.1 Å outwards. At a charge of 0, its nearest Ag (at first 2.63 Å away) moves about 0.85 Å inwards, and its 2 nearest La (at first 3.03 Å away) move about 0.05 Å outwards.", "At a charge of +2 the defect can capture an electron from the conduction-band bottom, which frees 1.26 eV. The atoms then move, by 6.9 amu^½ Å in mass-weighted distance, and give 0.62 eV to phonons, so the emission peaks at 0.64 eV. Of that relaxation, 0.17 eV is the correction for the cell's size, mostly for the ions' polarisation beyond it. The motion and its forces are only those within the cell. By the forces that set off that motion, the phonons' mean energy is 13 meV, and so the Huang–Rhys factor is 46. That makes the band 0.22 eV wide at half its height in the cold, and 0.43 eV at 300 K. The two states' parabolas cross 0.16 eV up, which is the classical barrier to capture without light. Any error in HSE06's gap passes into these energies. Stiff modes rule the phonons' mean energy, so the Huang–Rhys factor is a lower bound. In our tests in GaN, this method's emission peaks were 0.15 to 0.9 eV too low.", "Much of the conduction-band bottom lies on La, whose 4f levels r²SCAN+rVV10 misplaces, so the defect's levels are less sure than usual. No run was made at a negative charge, since the search stops where PBEsol shows no level of the defect's own for more electrons, so such a state isn't ruled out."]}, "run_times": {"this_property": ["Our DFT code, r²SCAN single point, 2 runs (12 atoms): 12 s (48 k-points) and 18 s (144 k-points) on 4 vCPUs (AMD EPYC).", "Our DFT code, r²SCAN single point with band energies (12 atoms, 48 k-points, bands at 52 k-points): 10 s on 16 vCPUs (AMD EPYC).", "Our DFT code, r²SCAN single point with band energies, 2 runs (12 atoms, 48 k-points): 13 s (bands at 16 k-points) and 14 s (bands at 8 k-points) on 4 vCPUs (AMD EPYC).", "Our DFT code, HSE06 single point with band energies (12 atoms, 48 k-points, bands at 2 k-points): 4.6 min on 16 vCPUs (Intel Xeon).", "Our DFT code, r²SCAN single point with band energies (12 atoms, 81 k-points, bands at 4 k-points): 21 s on 4 vCPUs (Intel Xeon).", "Our DFT code, r²SCAN DFPT Γ-point phonons, permittivity and Born charges with their ground state (12 atoms, 48 k-points, further k-points of its own for the field's response): 55 s on 16 vCPUs (AMD EPYC).", "pydefect, finite-size charge corrections, 8 runs: 2 to 5 s each on 4 vCPUs (Intel Xeon), summing to 22 s.", "Its runs, timed or not, include those on the perfect crystal, and any on an element, but not those behind its hull of competing phases."]}}